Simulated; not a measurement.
{"formula": "SrInPuCl6", "space_group": "P-31c", "property": "Bader charges", "method": {"name": "r²SCAN+U (U = 1 eV on Pu), with Bader's analysis of the density", "program": "our DFT code", "known_error": "In our tests on over 100 crystals, our DFT code's and VASP's mean charges of an element differed by 0.01 e in the median, and by about 0.3 e at most, in perchlorates, where our DFT code's match a calculation with all the electrons."}, "notes": ["A Bader charge is not an oxidation state: in a salt it's usually smaller, and in an alloy it also counts how the atoms share the space.", "Our own script averages the atoms' charges, and gives any maximum of the density on a bond between two like atoms of a non-metal or metalloid to those atoms.", "The values leave out spin–orbit coupling.", "The remaining notes are on the crystal's structure and ground state.", "With spin–orbit coupling a gap in r²SCAN+U is usually too narrow, so it needn't be nearer the real one than the gap without.", "r²SCAN+U can choose the wrong magnetic order, or give one to a crystal that really has none."], "caution": "The crystal's structure or ground state is in some doubt; see the notes after the results.", "values": {"mean_charges_e": {"Sr": 1.64, "In": 0.85, "Pu": 2.07, "Cl": -0.76}, "mean_basin_volumes_Å3": {"Sr": 19.2, "In": 33.5, "Pu": 20.6, "Cl": 37.5}}, "structure": {"cell": {"a": 7.461, "c": 12.868}, "sites": [["Sr", "2c", "1/3", "2/3", 0.25], ["In", "2b", 0, 0, 0], ["Pu", "2d", "2/3", "1/3", 0.25], ["Cl", "12i", 0.0161, 0.372, 0.6327]], "relaxed_in": "r²SCAN+U (U = 1 eV on Pu)", "starting_structure": "a calculated one from the Alexandria database"}, "ground_state": {"method": "r²SCAN+U", "program": "our DFT code", "energy_above_hull_meV_per_atom": 53, "magnetic_order": "ferromagnetic", "kind_of_order_is_decided_in_this_method": false}, "notes_on_the_results": {"notes": ["The basins leave out 4% of the cell, where the density is under 0.001 electrons per bohr³.", "The remaining notes are on the crystal's structure and ground state.", "The ground state's moments on plutonium are the spins alone, without the orbital moments that spin–orbit coupling brings. The real moments on plutonium, and their order, may be quite different, or they may vanish.", "The magnetic order is undecided, since the lowest states are too close to rank with confidence. The spins lie 7.4 Å or more apart and hardly couple, so they would be paramagnetic at all but the lowest temperatures.", "An order of the f orbitals strains the crystal by up to 0.4% and shifts atoms by up to 0.02 Å, which is averaged out in the structure that is given."]}, "run_times": {"this_property": ["Our DFT code, r²SCAN+U single point with Bader charges (18 atoms, 60 k-points, spin-polarised): 32 s on 16 vCPUs (AMD EPYC)."]}}